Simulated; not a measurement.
{"formula": "KNaMg2Sb2", "space_group": "P4mm", "property": "spin–orbit splittings at the band edges", "method": {"name": "r²SCAN with spin–orbit coupling", "program": "dft", "known_error": "In our tests on 11 semiconductors with no atom heavier than tellurium, r²SCAN's split-off energies were typically 5% under the measured ones (in Carrier and Wei, arXiv:cond-mat/0403409), while its gaps are usually too narrow, and its spin splittings have had only one test against measurement (Sakano et al., arXiv:1205.3005)."}, "notes": ["The bands, and so the gap, were made self-consistent with spin–orbit coupling, with no atom moved.", "Coordinates of k are in the reciprocal axes of the conventional cell.", "The remaining notes are on the crystal's structure and ground state.", "The gap in r²SCAN+rVV10 is typically 20 to 30% too narrow, by our tests.", "With spin–orbit coupling a gap in r²SCAN+rVV10 is usually too narrow, so it needn't be nearer the real one than the gap without."], "caution": "Some of these results are doubtful; see the notes after them.", "values": {"r²SCAN_gap_without_the_coupling_eV": 1.55, "r²SCAN_gap_with_the_coupling_eV": 1.36, "valence_top_at": "Γ", "conduction_bottom_at": "near k = (0.5, 0.49, 0)", "valence_spin_splitting_meV": 0, "valence_spin_splitting_coefficient_α_eV_Å": "under 0.05", "conduction_spin_splitting_meV": 4, "conduction_spin_splitting_coefficient_α_eV_Å": 0.15}, "structure": {"cell": {"a": 4.72, "c": 7.927}, "sites": [["K", "1a", 0, 0, 0], ["Na", "1b", 0.5, 0.5, 0.2912], ["Mg", "2c", 0.5, 0, 0.6414], ["Sb", "1a", 0, 0, 0.4299], ["Sb", "1b", 0.5, 0.5, 0.8536]], "relaxed_in": "r²SCAN+rVV10", "starting_structure": "a calculated one from the Open Quantum Materials Database"}, "ground_state": {"method": "r²SCAN+rVV10", "program": "dft", "energy_above_hull_meV_per_atom": 14, "magnetic_order": "none"}, "notes_on_the_results": {"notes": ["Without the coupling, the valence edge at Γ has three levels within 425 meV. With it, the second pair of levels there lies 226 meV lower than the first, and the third 797 meV lower. The closest fit to one threefold level has a split-off energy of 568 meV. That doesn't count as a value, since levels so far apart may be unrelated, and fit by chance.", "Without the coupling, the conduction edge isn't a threefold level that lies clear of the other bands, so it gets no split-off energy.", "Spins at the valence edge: the band's two branches lie within 1 meV of each other. Near Γ they have no splitting that is linear in k, or one with a coefficient under 0.05 eV Å.", "Spins at the conduction edge: the band's two branches lie 4.2 meV apart. The edge lies 0.014 Å⁻¹ from M, where time reversal makes them meet, and 1.0 meV lower than the band there. Near M they part by 2αk, with a linear coefficient α of 0.15 eV Å across [0 0 1] and next to nothing along it. The spins circle round the point at right angles to k, in Rashba's pattern. Their component along any one axis makes up at most 50% of their squared length, with each direction of k weighted by its splitting squared. Rashba's pattern makes up 100% of the spins' squared length, with the same weights."]}, "run_times": {"this_property": ["r²SCAN single point, 2 runs (6 atoms): 6 s (75 k-points) and 10 s (216 k-points) on 4 vCPUs (Intel Xeon).", "r²SCAN single point with band energies, 3 runs (6 atoms, 75 k-points): from 6 s (bands at 7 k-points) to 9 s (bands at 58 k-points) on 4 vCPUs, summing to 23 s.", "r²SCAN+SOC single point with band energies (6 atoms, 75 k-points, with a search for the band edges over many further k-points): 17 s on 16 vCPUs (Intel Xeon).", "Together these used 7.1 vCPU-minutes."]}}